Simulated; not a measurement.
{"formula": "Ag3NbSe2S2", "space_group": "Cmm2", "property": "point defect", "of": {"defect": "Se vacancy"}, "method": {"name": "r²SCAN+rVV10 supercell at one k-point, searched from several starting structures in PBEsol, corrected for its size, and set against HSE06's band edges", "program": "VASP 6.6.1, with our DFT code for the band edges and the permittivity, our DFT code for the search for higher spins, and pydefect 0.10.1 for the correction", "known_error": "Seven anion vacancies' levels were 0.6 eV from measured ones on average; formation energies were 0.5 eV off for Schottky and Frenkel pairs, nearly all in halides, and a like calculation of neutral oxygen vacancies was 0.8 eV off."}, "notes": ["Charges from +2 to −2 were calculated, in a supercell of 48 atoms whose images lie 10.7 Å apart. There, at one mean-value k-point, away from Γ, VASP relaxed eleven defect structures with PBEsol, and then, with r²SCAN+rVV10, the best at each charge that the defect held. A relaxation stops, often at its first step in the second functional, once it is predicted to gain under 4 meV more in the first or 8 meV in the second, and that gain is counted. One that runs out of steps may have up to 50 meV left. The size correction (after Kumagai and Oba) uses a static permittivity of 5.5 to 5.7 by axis.", "The remaining notes are on the crystal's structure and ground state.", "r²SCAN+rVV10 puts Cu's and Ag's filled d levels too high, so such a compound's gap is typically 0.6 to 1.1 eV too narrow, and can close."], "caution": "Some of these results are doubtful; see the notes after them.", "structure": {"cell": {"a": 8.347, "b": 8.773, "c": 6.051}, "sites": [["Ag", "2a", 0, 0, 0], ["Ag", "4c", 0.25, 0.25, 0.4981], ["Nb", "2a", 0, 0, 0.4995], ["Se", "4d", 0.2452, 0, 0.7348], ["S", "4e", 0, 0.2163, 0.2748]], "relaxed_in": "r²SCAN+rVV10", "starting_structure": "a calculated one from the Open Quantum Materials Database"}, "values": {"host_band_gap_eV": 2.28, "stable_charges": [0, -1], "further_charges_may_be_stable": true, "transition_levels": [{"charges": "0/-1", "above_valence_band_eV": 2.08, "below_conduction_band_eV": 0.2}], "formation_energy_with_fermi_level_at_valence_band_top_eV": {"+1": 2.68, "0": 2.39, "-1": 4.47, "-2": 7.15}, "formation_energy_with_fermi_level_in_mid_gap_eV": 2.39, "growth_for_these_energies": {"favours_the_defect": "most", "chemical_potentials_from_elements_at_0_K_eV": {"Se": -0.05}, "in_equilibrium_with": ["the phases into which the crystal would decompose, in its place", "solid AgSe₂ (structure by analogy)", "solid Ag₂Se from the Materials Project"]}, "unpaired_electrons": {"0": 0, "-1": 1}, "capture_of_a_carrier": {"charge_before": -1, "captures": "hole", "zero_phonon_line_eV": 2.08, "relaxation_energy_eV": 0.18, "mean_phonon_energy_meV": 29, "huang_rhys_factor": null, "classical_barrier_to_nonradiative_capture_eV": null, "emission_peak_if_radiative_eV": 1.9, "emission_width_at_300_K_eV": 0.24}}, "ground_state": {"method": "r²SCAN+rVV10", "program": "our DFT code", "energy_above_hull_meV_per_atom": 60, "magnetic_order": "none"}, "notes_on_the_results": {"notes": ["Aligned by the mean electrostatic potential, HSE06's valence-band top lies 0.34 eV below r²SCAN+rVV10's, and its conduction-band bottom 0.30 eV above r²SCAN+rVV10's, whose gap is 1.64 eV with the supercell's settings. Unless it is said below, a deep level stays put while those edges move, so its depth changes by that edge's shift.", "It isn't known whether the defect can turn positive.", "At a charge of 0, its nearest Nb (at first 2.49 Å away) moves about 0.15 Å outwards, and its 3 nearest Ag (at first 2.61 Å away) move about 0.85 Å inwards. At a charge of −1, with one unpaired electron and 44% of the atoms' spin on one Nb, one Ag atom nearby moves 1.0 Å towards the site, and then has 2 S at 2.69 to 2.77 Å, 2 Ag at 2.82 to 2.95 Å, 1 Nb at 2.86 Å and 1 Se at 2.97 Å, while 2 other Ag atoms move 0.8 Å towards the site.", "These energies put the crystal 60 meV per atom above its competing phases of other formulas, so it is taken as level with them, which narrows the chemical potentials' range or fixes them.", "Where a closed shell's last filled and first empty orbitals lay close in energy and were at least partly localised, our DFT code relaxed it in r²SCAN+rVV10 both without spin and as a triplet. For the charge of −2, where they lay 0.14 eV apart, the triplet puts an electron into the conduction band, and so isn't counted as a state of the defect; its total energy is 0.04 eV lower than the closed shell's. With the true, wider gap the defect might hold such a triplet, so the spin at −2 is unsure in r²SCAN+rVV10. No state with opposed spins and no net moment was sought.", "At a charge of −1 the defect can capture a hole from the valence-band top, which frees 2.08 eV. The atoms then move, by 5.3 amu^½ Å in mass-weighted distance, and give 0.18 eV to phonons, so the emission peaks at 1.90 eV. Of that relaxation, 0.02 eV is the correction for the cell's size, mostly for the ions' polarisation beyond it. The motion and its forces are only those within the cell. By the forces that set off that motion, the phonons' mean energy is 29 meV. That makes the band 0.17 eV wide at half its height in the cold, and 0.24 eV at 300 K. The classical barrier to capture and the Huang–Rhys factor are too sensitive to the small forces that were left on the initial structure to be given. Any error in HSE06's gap passes into these energies. Stiff modes rule the phonons' mean energy, and far softer ones the atoms' motion, so a Huang–Rhys factor made from that energy couldn't be trusted. In our tests in GaN, this method's emission peaks were 0.15 to 0.9 eV too low.", "This method gives each carrier all of its band edge's move from r²SCAN to HSE06, or none of it, though a carrier may really take a part. Carriers in a wide orbital are given all of it, which raises the calculated state by 0.7 eV at a charge of +2, and may be too much. So the energy at a charge of +2 turns on that, and isn't settled.", "These numbers aren't settled, and are only for information. With the Fermi level at the valence-band top, the formation energy came out at 3.99 eV at a charge of +2.", "No growth is in equilibrium with so unstable a crystal. Its own atoms' chemical potentials are on average 0.06 eV higher than those that are used, and one element's may be many times that, which would shift the formation energies, but not the levels.", "At a charge of −2, where it isn't stable, the last carriers may be the band's own, which only so small a cell holds near the defect. The level (0/−1) lies inside r²SCAN's own conduction band, and would leave the gap if it moved with that edge to HSE06's. Only the nearest neighbours are listed, so longer bonds may be left out."]}, "run_times": {"this_property": ["Our DFT code, r²SCAN single point, 2 runs (8 atoms): 8 s (48 k-points) and 15 s (180 k-points) on 4 vCPUs (AMD EPYC).", "Our DFT code, r²SCAN single point with band energies, 3 runs (8 atoms, 48 k-points): from 15 s (bands at 7 k-points) to 20 s (bands at 70 k-points) on 4 vCPUs (AMD EPYC), summing to 52 s.", "Our DFT code, HSE06 single point with band energies (8 atoms, 54 k-points, bands at 4 k-points): 70 s on 16 vCPUs (AMD EPYC).", "Our DFT code, r²SCAN single point with band energies (8 atoms, 108 k-points, bands at 4 k-points): 11 s on 4 vCPUs (AMD EPYC).", "Our DFT code, r²SCAN DFPT Γ-point phonons, permittivity and Born charges with their ground state (8 atoms, 105 k-points, further k-points of its own for the field's response): 35 s on 16 vCPUs (AMD EPYC).", "pydefect, finite-size charge corrections, 15 runs: 2 to 3 s each on 4 vCPUs (AMD EPYC), summing to 32 s.", "Our DFT code, r²SCAN+rVV10 relaxation of a supercell's atoms, to compare its spins, 2 runs (47 atoms, 1 k-point): 4.1 min (4 steps) and 13 min (spin-polarised, 5 steps) on 4 vCPUs (Intel Xeon).", "Its runs, timed or not, include those on the perfect crystal, and any on an element, but not those behind its hull of competing phases."]}}